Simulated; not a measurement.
{"formula": "Y6Pt13Ga4", "space_group": "Im-3m", "property": "Raman spectrum", "method": {"name": "harmonic modes at Γ, from force constants by perturbation theory in r²SCAN", "program": "The DFT code, with our own scripts for the modes and their symmetries", "known_error": "In our tests on 8 metals, half of 23 measured Raman lines were met within 2.1%, but three were 13 to 15% off."}, "notes": ["The lines' areas aren't calculated.", "The k-points can move a metal's low modes far: in our tests a denser mesh raised one by half in one metal, and made a large imaginary one real in another.", "The values leave out spin–orbit coupling."], "caution": "Some of these results are doubtful; see the notes after them.", "structure": {"cell": {"a": 9.498}, "sites": [["Y", "12e", 0.3009, 0, 0], ["Pt", "2a", 0, 0, 0], ["Pt", "24h", 0, 0.3218, 0.3218], ["Ga", "8c", 0.25, 0.25, 0.25]], "relaxed_in": "r²SCAN", "starting_structure": "a measured one from the Crystallography Open Database"}, "values": {"lines_allowed_by_symmetry": 8, "strongest_line_cm-1": null, "strongest_line_percent_of_area": null, "strongest_line_efficiency_1e-9_per_cm_per_sr": null, "total_efficiency_1e-9_per_cm_per_sr": null, "lines": [{"frequency_cm-1": 72, "symmetry": "Eg", "kinetic_energy_and_motion": "Pt 94%"}, {"frequency_cm-1": 76, "symmetry": "T2g", "kinetic_energy_and_motion": "Pt 98%"}, {"frequency_cm-1": 92, "symmetry": "A1g", "kinetic_energy_and_motion": "Pt 100%"}, {"frequency_cm-1": 128, "symmetry": "T2g", "kinetic_energy_and_motion": "Y 80%, Pt 20%"}, {"frequency_cm-1": 150, "symmetry": "Eg", "kinetic_energy_and_motion": "Pt 73%, Y 27%"}, {"frequency_cm-1": 161, "symmetry": "T2g", "kinetic_energy_and_motion": "Pt 83%, Y 17%"}, {"frequency_cm-1": 162, "symmetry": "Eg", "kinetic_energy_and_motion": "Y 66%, Pt 34%"}, {"frequency_cm-1": 178, "symmetry": "A1g", "kinetic_energy_and_motion": "Y 100%"}], "optical_modes_by_where_symmetry_allows_them": {"Raman": "2A1g + 3Eg + 3T2g", "infrared": "7T1u", "neither Raman nor infrared": "A2g + 2A2u + 2Eu + 3T1g + 4T2u"}}, "ground_state": {"method": "r²SCAN", "program": "dft", "energy_above_hull_meV_per_atom": 0, "magnetic_order": "none"}, "notes_on_the_results": {"notes": ["In r²SCAN the crystal has no gap, so any laser would be in resonance.", "The lowest frequency is too near zero to tell whether the crystal would distort, since for such a vibration a real one under 20 cm⁻¹ can't be told from an imaginary one.", "A separate calculation of its harmonic spectrum, by frozen waves, found no imaginary mode at its own wavevectors."]}, "run_times": {"this_property": ["r²SCAN DFPT Γ-point phonons with their ground state (23 atoms, 6×6×6 k-mesh): 82 min on 16 vCPUs (Intel Xeon)."]}}